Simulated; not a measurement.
{"formula": "Y3Co", "space_group": "C2/m", "property": "relaxed structure and formation energy", "method": {"name": "r²SCAN", "program": "dft", "known_error": "On layered and molecular crystals in our tests, it missed measured formation enthalpies by 0.09 eV per atom on average, and without dispersion forces made volumes 4% too large. Its competing phases and elements may have used any of our builds. Put on one zero, their energies agreed within 0.13 meV per atom in nine of ten, but about one magnetic run in fifty ended in another state."}, "notes": ["A learned potential took the relaxation's first steps, and DFT finished it. No distortion of lower symmetry was looked for, except any that an order of spins or orbitals brings, so the crystal may be unstable against one.", "The hull is built from a list of measured and predicted phases of these elements, in the same method. Most of those were relaxed by a learned potential and then loosely by DFT, which in a few left the potential's cell as it was.", "In our tests the cohesive energies of 22 transition metals missed by 0.4 eV per atom on average, and a compound carries its elements' errors in proportion.", "The states at the Fermi level are averaged over about 0.1 eV.", "A label such as Y1 counts that element's sites, in the structure's order.", "The formation energy is relative to hcp Y (ferromagnetic in r²SCAN, unlike the real metal; the moments lower that metal by about 40 meV per Y atom) and ferromagnetic fcc Co (lower in r²SCAN than its usual form).", "r²SCAN puts the magnetic metals Cr, Fe and Co too low in energy beside many of their compounds, so one that has been made can seem unstable, most of all where that element is among its competing phases. In our tests, the formation energies of CoSb, Co₂P, Zr₂Co, HfCo₂, FeGe, FeSi and Cr₃Si lay about 0.1 to 0.2 eV per atom above measured ones, but those of Pt's alloys with Cr or Fe (CrPt₃, FePt, FePt₃ and Fe₃Pt) lay about as far below.", "r²SCAN can give a metal moments that are too large, or that the real one lacks, and can choose the wrong order."], "caution": "Some of these results are doubtful; see the notes after them.", "values": {"formation_energy_eV_per_atom": -0.046, "energy_above_hull_meV_per_atom": 12, "cohesive_energy_eV_per_atom": 4.32, "band_gap_eV": 0.0, "states_at_fermi_level_per_eV_per_atom": 0.73, "unenhanced_sommerfeld_coefficient_mJ_per_K2_per_mol_of_atoms": 1.72, "density_g_per_cm3": 5.0, "volume_Å3_per_atom": 27.04, "magnetic_order": "ferrimagnetic", "kind_of_order_is_decided_in_this_method": true, "net_moment_μB_per_formula_unit": 0.56, "dimensions_of_bonding": 2, "is_polar": false, "nearest_neighbours_Å": {"Y–Co": 2.82}, "neighbours": {"Y1 and Y2": "2 Co at 2.82 to 2.83 Å (79° apart) and 11 Y at 3.55 to 3.74 Å", "Y3": "2 Co at 2.83 Å (79° apart) and 4 Y (1 at 3.45, 1 at 3.56 and 2 at 3.60 Å)", "Y4": "2 Co at 2.83 Å (79° apart) and 10 Y at 3.47 to 3.74 Å", "Y5 and Y6": "3 Co at 2.84 to 2.89 Å and 10 Y at 3.45 to 3.69 Å", "Co1 and Co2": "7 Y at 2.82 to 2.89 Å"}, "shortest_distances_of_other_pairs_Å": {"Co–Co": 3.6}, "lowest_mixture_of_other_formulas": [{"formula": "YCo", "space_group": "R-3m", "share_of_atoms": 0.5, "formation_energy_eV_per_atom": -0.116, "structure_is_from": "the Materials Project"}, {"formula": "Y", "share_of_atoms": 0.5}], "energy_above_that_mixture_meV_per_atom": 12}, "measured": ["Measured on Y3Co (Pnma): band gap 0 eV (a metal, no gap)."], "structure": {"cell": {"a": 12.401, "b": 3.596, "c": 19.469, "beta": 94.83}, "sites": [["Y", "4i", 0.0807, 0, 0.3805], ["Y", "4i", 0.0826, 0, 0.8812], ["Y", "4i", 0.3541, 0, 0.4536], ["Y", "4i", 0.3546, 0, 0.9548], ["Y", "4i", 0.3641, 0, 0.2769], ["Y", "4i", 0.3657, 0, 0.7773], ["Co", "4i", 0.2484, 0, 0.1419], ["Co", "4i", 0.2506, 0, 0.6423]], "relaxed_in": "r²SCAN", "before_relaxation": {"source": "a calculated one from the Alexandria database", "space_group": "Cmcm", "cell": {"a": 3.694, "b": 12.081, "c": 9.384}, "sites": [["Y", "4c", 0, 0.0846, 0.25], ["Y", "8f", 0, 0.3593, 0.0721], ["Co", "4c", 0, 0.7516, 0.25]]}}, "notes_on_the_results": {"notes": ["The crystal's relaxation began in space group Cmcm with 8 atoms in the primitive cell, and didn't keep that symmetry.", "The strongest bonds, judged by their lengths, form layers, and the shortest contact between those is Y–Y at 3.73 Å.", "Another structure of this formula, one from the Materials Project in space group P2_12_12_1, lies 8 meV per atom above the crystal.", "Against the structure on which the magnetic orders were first compared, the lowest one's relaxation strains the crystal by up to 5.9% and shifts atoms by up to 0.33 Å."]}, "run_times": {"relaxation_and_ground_state": ["The learned potential PET-OMat, first guess at the structure, which DFT may not use (8 atoms): 9 s on 4 vCPUs (AMD EPYC).", "r²SCAN single point, 4 runs (8 atoms): from 14 s (288 k-points, light settings) to 82 s (288 k-points, spin-polarised, light settings) on 4 vCPUs, summing to 3.0 min.", "r²SCAN single point, 15 runs (spin-polarised): from 8 s (8 atoms, 320 k-points, light settings) to 4.7 min (32 atoms, 96 k-points, light settings) on 16 vCPUs (AMD EPYC), summing to 19 min.", "r²SCAN relaxation, 5 runs (spin-polarised): from 27 s (8 atoms, 180 k-points, 6 steps) to 1.8 min (16 atoms, 80 k-points, 8 steps) on 16 vCPUs, summing to 6.9 min.", "r²SCAN single point with band energies (16 atoms, 216 k-points, bands at 168 k-points, spin-polarised): 4.0 min on 16 vCPUs (AMD EPYC).", "Together these used 8.1 vCPU-hours."]}}